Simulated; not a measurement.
{"formula": "TiNb2Ge", "space_group": "Cmcm", "property": "plasma frequency and Fermi velocity", "method": {"name": "r²SCAN", "program": "The DFT code and BoltzTraP2 26.3.1", "known_error": "In our tests on 28 metals, its plasma frequencies missed the measured ones by 13% in the median and were mostly too high, most of all in the magnets Fe and FeSn, at 1.7 and 2.6 times the measured."}, "notes": ["BoltzTraP2 interpolated the bands from 704 irreducible k-points. The sums over the Fermi surface are at 300 K, without spin–orbit coupling. The plasma frequency is Drude's, unscreened. All electrons are taken to have one mean free path λ, which isn't calculated. Correlations that make electrons heavier are left out."], "values": {"plasma_frequency_eV": 3.68, "rms_fermi_velocity_1e5_m_per_s": 3.8, "resistivity_times_mean_free_path_1e-16_ohm_m2": 15.0, "lowest_plasma_frequency_eV": 2.61, "highest_plasma_frequency_eV": 4.3, "resistivity_times_mean_free_path_along_best_axis_1e-16_ohm_m2": 11.5, "resistivity_times_mean_free_path_along_worst_axis_1e-16_ohm_m2": 25.6}, "structure": {"cell": {"a": 3.521, "b": 19.228, "c": 4.083}, "sites": [["Ti", "4c", 0, 0.1939, 0.25], ["Nb", "4c", 0, 0.5688, 0.25], ["Nb", "4c", 0, 0.9395, 0.25], ["Ge", "4c", 0, 0.3295, 0.25]], "relaxed_in": "r²SCAN", "starting_structure": "a calculated one from the Alexandria database"}, "ground_state": {"method": "r²SCAN", "program": "dft", "energy_above_hull_meV_per_atom": 56, "magnetic_order": "none"}, "notes_on_the_results": {"notes": ["The plasma frequency is 4.30 eV along a, 3.91 along c and 2.61 along b, with a root mean square of 3.68. On their own k-mesh, these sums have 0.62 states per eV and atom at the Fermi level.", "The resistivity times λ is 11.5 × 10⁻¹⁶ Ω m² along a, 13.6 along c and 25.6 along b, with a harmonic mean of 15.0."]}, "run_times": {"this_property": ["r²SCAN single point with band energies (8 atoms, 384 k-points, bands at 108 k-points): 20 s on 4 vCPUs (AMD EPYC).", "r²SCAN single point with band energies, 4 runs (8 atoms, 384 k-points): from 12 s (bands at 275 k-points) to 16 s (bands at 704 k-points) on 16 vCPUs (AMD EPYC), summing to 53 s.", "BoltzTraP2, band interpolation and Boltzmann transport, 3 runs (8 atoms, 7 bands): from 4 s (275 irreducible k-points) to 6 s (704 irreducible k-points) on 4 vCPUs (AMD EPYC), summing to 15 s.", "Together these used 16 vCPU-minutes."]}}